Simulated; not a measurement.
{"formula": "CdF2", "space_group": "Fm-3m", "property": "relaxed structure and ground state", "method": {"name": "r²SCAN+rVV10", "program": "dft", "in_general": "The crystal is relaxed with density functional theory in a plane-wave PAW code, using r²SCAN+rVV10, with spin. That is r²SCAN, a meta-GGA functional, with the nonlocal rVV10 term for dispersion forces. DFT starts from a learned potential's guess (PET-MAD or PET-OMat) where that lies near the starting structure, and from the starting structure too where the guess goes far. A few collinear magnetic orders are tried wherever a moment survives, and the relaxation keeps the starting symmetry unless such an order lowers it. All this is at 0 K, for perfectly ordered crystals, without zero-point energy, spin–orbit coupling or a Hubbard U."}, "structure": {"cell": {"a": 5.365}, "sites": [["Cd", "4a", 0, 0, 0], ["F", "8c", 0.25, 0.25, 0.25]], "relaxed_in": "r²SCAN+rVV10", "starting_structure": "a measured one from the Crystallography Open Database", "before_relaxation": {"space_group": "Fm-3m", "cell": {"a": 5.388}, "sites": [["Cd", "4a", 0, 0, 0], ["F", "8c", 0.25, 0.25, 0.25]]}}, "values": {"volume_Å3_per_atom": 12.87, "density_g_per_cm3": 6.47, "formation_energy_eV_per_atom": -2.529, "cohesive_energy_eV_per_atom": 3.56, "band_gap_eV": 3.77, "least_direct_gap_eV": 4.26, "magnetic_order": "none"}, "measured": ["Measured at an unlisted temperature: a = 5.388 Å (Wyckoff, Crystal Structures, volume 1, 1963; COD 9009006). The relaxed volume is 1.3% smaller."], "notes_on_the_results": {"notes": ["Relaxed CdF₂: space group Fm-3m, 3 atoms in the primitive cell, 12.87 Å³ per atom, 6.47 g/cm³", "Neighbours: Cd has 8 F at 2.32 Å [CdF₈ cube]. F has 4 Cd at 2.32 Å. The shortest Cd–Cd distance is 3.79 Å.", "Formation energy: −2.529 eV per atom, from hcp Cd (space group P6_3/mmc) and F₂ molecules.", "Magnetism: no moments survive from a start with parallel spins.", "Band gap (r²SCAN+rVV10): 3.77 eV, indirect, from W to Γ. The least direct gap is 4.26 eV, at Γ."]}, "run_times": {"this_calculation": ["r²SCAN+rVV10 single point, 2 runs (3 atoms): 2 s (1,024 k-points) and 3 s (6×6×6 k-mesh, spin-polarised) on 4 vCPUs (Intel Xeon).", "r²SCAN+rVV10 relaxation (3 atoms, 6×6×6 k-mesh, 4 steps): 11 s on 4 vCPUs (Intel Xeon).", "r²SCAN+rVV10 single point with band energies, 2 runs (3 atoms, 6×6×6 k-mesh): 2 s (bands at 68 k-points) and 2 s (bands at 15 k-points) on 4 vCPUs (Intel Xeon).", "Together these used 80 vCPU-seconds."]}}